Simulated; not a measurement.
{"formula": "LaBO3", "space_group": "Pnma", "property": "Bader charges", "method": {"name": "r²SCAN, with Bader's analysis of the density", "program": "our DFT code", "known_error": "In our tests on over 100 crystals, our DFT code's and VASP's mean charges of an element differed by 0.01 e in the median, and by about 0.3 e at most, in perchlorates, where our DFT code's match a calculation with all the electrons."}, "notes": ["A Bader charge is not an oxidation state: in a salt it's usually smaller, and in an alloy it also counts how the atoms share the space.", "Our own script averages the atoms' charges, and gives any maximum of the density on a bond between two like atoms of a non-metal or metalloid to those atoms.", "The remaining notes are on the crystal's structure and ground state.", "The gap in r²SCAN is typically 20 to 30% too narrow, by our tests."], "values": {"mean_charges_e": {"La": 2.26, "B": 2.39, "O": -1.55}, "mean_basin_volumes_Å3": {"La": 17.9, "B": 1.5, "O": 14.2}}, "structure": {"cell": {"a": 5.868, "b": 5.116, "c": 8.261}, "sites": [["La", "4c", 0.2435, 0.25, 0.0845], ["B", "4c", 0.0826, 0.25, 0.7393], ["O", "4c", 0.096, 0.25, 0.5739], ["O", "8d", 0.0868, 0.0183, 0.8234]], "relaxed_in": "r²SCAN", "starting_structure": "a measured one from the Crystallography Open Database"}, "ground_state": {"method": "r²SCAN", "program": "our DFT code", "energy_above_hull_meV_per_atom": 0, "magnetic_order": "none"}, "run_times": {"this_property": ["Our DFT code, r²SCAN single point with Bader charges (20 atoms, 180 k-points): 17 s on 4 vCPUs (AMD EPYC)."]}}